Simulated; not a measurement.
{"formula": "Cs2SnP2Se6", "space_group": "P2_1/c", "property": "electric field gradients and quadrupole couplings", "method": {"name": "r²SCAN+rVV10", "program": "dft", "known_error": "In our tests on 74 crystals, 83 quadrupole couplings of various elements lay typically 10% from the measured ones, and within 25% four times in five, though small ones can be far off."}, "notes": ["The gradients are for atoms at rest. Vzz is the tensor's principal value of largest size. A coupling is the size of eQVzz/h, for the isotope's tabulated quadrupole moment Q (Stone, IAEA, INDC(NDS)-0833, 2021). A site's number counts its element's sites in the structure's order.", "Spin–orbit coupling is left out, which can move the gradients at and beside Sn. In our tests it moved some heavy elements' by next to nothing, and Bi's in Bi₂Se₃ by over half.", "The remaining notes are on the crystal's structure and ground state.", "The gap in r²SCAN+rVV10 is typically 20 to 30% too narrow, by our tests."], "caution": "Some of these results are doubtful; see the notes after them.", "values": {"sites": {"Cs1": {"Vzz_1e21_V_per_m2": 4.76, "asymmetry": 0.8, "Vzz_axis": "at 79° to its shortest bond (to Se)", "isotope": "133Cs", "quadrupole_coupling_size_MHz": 0.395, "highest_NQR_line_MHz": 0.079}, "Cs2": {"Vzz_1e21_V_per_m2": 6.63, "asymmetry": 0.45, "Vzz_axis": "at 83° to its shortest bond (to Se)", "isotope": "133Cs", "quadrupole_coupling_size_MHz": 0.55, "highest_NQR_line_MHz": 0.115}, "Sn": {"Vzz_1e21_V_per_m2": -9.4, "asymmetry": 0.1}, "P1": {"Vzz_1e21_V_per_m2": -1.79, "asymmetry": 0.72}, "P2": {"Vzz_1e21_V_per_m2": 1.97, "asymmetry": 0.68}, "Se1": {"Vzz_1e21_V_per_m2": 42.0, "asymmetry": 0.35}, "Se2": {"Vzz_1e21_V_per_m2": 40.1, "asymmetry": 0.59}, "Se3": {"Vzz_1e21_V_per_m2": 46.8, "asymmetry": 0.15}, "Se4": {"Vzz_1e21_V_per_m2": 38.0, "asymmetry": 0.7}, "Se5": {"Vzz_1e21_V_per_m2": 46.1, "asymmetry": 0.24}, "Se6": {"Vzz_1e21_V_per_m2": 43.1, "asymmetry": 0.26}}}, "structure": {"cell": {"a": 10.08, "b": 12.77, "c": 11.274, "beta": 94.26}, "sites": [["Cs", "4e", 0.1093, 0.1628, 0.1012], ["Cs", "4e", 0.3426, 0.6549, 0.8418], ["Sn", "4e", 0.2871, 0.0254, 0.7242], ["P", "4e", 0.0165, 0.0408, 0.4125], ["P", "4e", 0.4684, 0.5797, 0.4648], ["Se", "4e", -0.0038, 0.582, 0.7743], ["Se", "4e", 0.1532, 0.65, 0.1138], ["Se", "4e", 0.2073, 0.1163, 0.4279], ["Se", "4e", 0.2484, 0.564, 0.4421], ["Se", "4e", 0.4621, 0.1976, 0.91], ["Se", "4e", 0.4559, 0.0946, 0.2106]], "relaxed_in": "r²SCAN+rVV10", "starting_structure": "a measured one from the Crystallography Open Database"}, "ground_state": {"method": "r²SCAN+rVV10", "program": "dft", "energy_above_hull_meV_per_atom": 0, "magnetic_order": "none"}, "notes_on_the_results": {"notes": ["Where the asymmetry is near 1, Vzz's sign and axis say little."]}, "run_times": {"this_property": ["r²SCAN+rVV10 single point with electric field gradients (44 atoms, 36 k-points): 1.9 min on 16 vCPUs (Intel Xeon)."]}}